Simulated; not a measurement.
{"formula": "SmRh4B4", "space_group": "P4_2/nmc", "property": "orbital make-up of the electronic states", "method": {"name": "r²SCAN, with Löwdin's projections of the states", "program": "our DFT code", "known_error": "In our tests on 61 crystals, our DFT code and VASP agreed within 0.05 eV on a centre and 1 point on a share nine times in ten, but another choice of orbitals often changes a share by 10 to 60% of itself, and typically moves a centre by 0.1 eV, or by 0.3 for an early metal's d and 0.7 for a metal's p."}, "notes": ["Our DFT code projects the states on free atoms' orbitals, made orthogonal by Löwdin's method, and our own script averages over energy, so counts and shares are approximate.", "A shell's centre is the mean energy of the middle 80% of its filled states, over all its element's atoms, and its marks are the means around their 10% and 90% points. Its count includes its share of the bonds, so a formally empty shell has one too.", "Energies are from the Fermi level, and states are counted down to −12 eV, or −17 for Sm 5d and B 2p. A shell may have gaps between its marks, so its centre is a mean and needn't be a level. Weight in a distant band can pull a mark far out, and the centre too.", "Densities of states are of both spins, and are converged to about 5%, except beside narrow peaks and in dips. Those at the Fermi level are averaged over about 0.1 eV, so beside a steep edge they take in its tail.", "The rest of the states lies in shells that aren't named, such as most elements' outer s, or in no orbital, as between the atoms. Most metals' empty p shells aren't projected on, so their neighbours' counts and shares take in part of that weight.", "The d shell of Sm is wide enough to take in part of the neighbours' states, so its weight in the filled states and at the Fermi level can be too high.", "The remaining notes are on the crystal's structure and ground state.", "A real form can lie above another if it is made at high pressure or temperature. DFT can also misrank two forms, as r²SCAN puts rutile above anatase, and hcp Co above bcc.", "Sm is calculated as trivalent, with its 4f electrons held in the core, so their moment and levels are left out. Its PAW file is pslibrary's, regenerated with an added f projector that was set by agreement with VASP."], "caution": "The crystal's structure or ground state is in some doubt; see the notes after the results.", "structure": {"origin_choice": 2, "cell": {"a": 5.327, "c": 7.465}, "sites": [["Sm", "2a", 0.75, 0.25, 0.75], ["Rh", "8g", 0.25, 0.5017, 0.6061], ["B", "8g", 0.25, 0.0804, 0.9018]], "relaxed_in": "r²SCAN", "starting_structure": "a calculated one from the Materials Project"}, "values": {"filled_shells": {"Sm 5d": {"electrons_per_atom": 2.0, "centre_eV": -3.55, "lower_mark_eV": -8.5, "upper_mark_eV": -0.6}, "Rh 4d": {"electrons_per_atom": 8.1, "centre_eV": -3.51, "lower_mark_eV": -6.4, "upper_mark_eV": -1.3}, "B 2p": {"electrons_per_atom": 2.4, "centre_eV": -4.64, "lower_mark_eV": -7.8, "upper_mark_eV": -1.3}}, "states_at_the_fermi_level_per_eV_per_atom": 0.5, "mean_states_per_eV_per_atom_in_ranges_from_the_fermi_level": {"−1.5 to 0 eV": 0.43, "−0.3 to 0 eV": 0.48, "0 to 0.3 eV": 0.38, "0 to 1.5 eV": 0.4}, "shares_at_the_fermi_level_percent": {"Rh 4d": 52, "B 2p": 26, "Sm 5d": 13, "the rest": 9}, "states_at_the_fermi_level_per_eV_per_atom_of_its_element": {"Sm 5d": 0.58, "Rh 4d": 0.59, "B 2p": 0.29}}, "ground_state": {"method": "r²SCAN", "program": "our DFT code", "energy_above_hull_meV_per_atom": 33, "magnetic_order_without_4f_moments": "none"}, "notes_on_the_results": {"notes": ["Within 1.5 eV of the Fermi level the density of states, per eV and atom and averaged over about 0.1 eV, is highest (1.00) at the lower end of that range. Within 1.5 eV of the Fermi level it is lowest (0.16) at −0.85 eV.", "The remaining notes are on the crystal's structure and ground state.", "Another structure of this formula, one built by analogy with a form of SmIr₄B₄, in space group P4_2/n, lies 32 meV per atom below the crystal."]}, "run_times": {"this_property": ["Our DFT code, r²SCAN single point with density of states (18 atoms, 245 k-points, 1,521-point k-mesh for the density of states): 24 s on 16 vCPUs (AMD EPYC)."]}}